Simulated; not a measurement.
{"formula": "V3B4", "space_group": "Immm", "property": "core-level shift in X-ray photoemission", "of": {"line": "B 1s", "reference": "ZrB₂, in space group 191"}, "method": {"name": "r²SCAN without spin–orbit coupling, with a core electron lifted to the Fermi level on one atom in a supercell of 63 atoms, and the valence electrons relaxed (ΔSCF). Our own script subtracts the reference crystal's result", "program": "VASP 6.6.1", "known_error": "In our tests on 43 lines of metals it missed the measured shifts by 0.3 eV on average, and Pd's and Pt's in intermetallics were about 0.6 too high."}, "notes": ["The sites of B are numbered as the structure lists them, and a value without a site is the mean over its atoms.", "A positive shift is a higher binding energy than the reference's. The initial-state part is from the level's depth in the ground state, and the screening part is positive where the hole is screened less well than in the reference. Satellites, vibrations and surfaces are left out.", "The level's depth is from the crystal's own cell, and the screening part from two runs of the supercell with the same settings, with the hole and without. There the hole's atom is a species of its own, and the others may have softer PAW files.", "The reference was calculated at its measured structure.", "The remaining notes are on the crystal's structure and ground state.", "A real form can lie above another if it is made at high pressure or temperature. DFT can also misrank two forms, as r²SCAN puts rutile above anatase, and hcp Co above bcc."], "values": {"binding_energy_from_the_fermi_level_eV": 187.67, "binding_energy_shift_eV": -0.23, "initial_state_part_eV": -0.16, "screening_part_eV": -0.07, "binding_energy_from_the_fermi_level_by_site_eV": {"B1": 187.81, "B2": 187.53}, "binding_energy_shift_by_site_eV": {"B1": -0.09, "B2": -0.37}, "initial_state_part_by_site_eV": {"B1": -0.06, "B2": -0.26}, "screening_part_by_site_eV": {"B1": -0.02, "B2": -0.11}, "counted_from": "the Fermi level", "reference_counted_from": "the Fermi level"}, "structure": {"cell": {"a": 2.968, "b": 3.025, "c": 13.153}, "sites": [["V", "2a", 0, 0, 0], ["V", "4j", 0.5, 0, 0.1875], ["B", "4i", 0, 0, 0.4344], ["B", "4j", 0.5, 0, 0.3633]], "relaxed_in": "r²SCAN", "starting_structure": "a calculated one from the Materials Project"}, "ground_state": {"method": "r²SCAN", "program": "our DFT code", "energy_above_hull_meV_per_atom": 6, "magnetic_order": "none"}, "notes_on_the_results": {"notes": ["The remaining notes are on the crystal's structure and ground state.", "The crystal lies 6 meV per atom above another structure of this formula, one from our own calculations in space group P-4m2."]}, "run_times": {"this_property": ["VASP, r²SCAN ground state with its core levels, 2 runs: 29 s (3 atoms, 8,379 k-points) and 68 s (7 atoms, 1,600 k-points) on 16 vCPUs.", "VASP, r²SCAN ΔSCF core-level binding energy from a ground state and a core-hole run, 3 runs (48 k-points): from 8.5 min (63 atoms) to 12 min (81 atoms) on 16 vCPUs (AMD EPYC), summing to 32 min.", "Together these used 8.9 vCPU-hours.", "Its runs, timed or not, include those on its reference."]}}